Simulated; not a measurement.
{"formula": "Pd3Pt2Ag", "space_group": "P4/mmm", "property": "a calculation that gave no result", "of": {"calculation": "magnetocrystalline anisotropy", "settings": {"functional": "r2SCAN", "self-consistent": false}}, "method": {"name": "magnetocrystalline anisotropy, for the crystal as relaxed in r²SCAN", "program": "dft"}, "caution": "The crystal's structure or ground state is in some doubt; see the notes after the results.", "structure": {"cell": {"a": 2.774, "c": 11.987}, "sites": [["Pd", "1a", 0, 0, 0], ["Pd", "2g", 0, 0, 0.3276], ["Pt", "2h", 0.5, 0.5, 0.1632], ["Ag", "1d", 0.5, 0.5, 0.5]], "relaxed_in": "r²SCAN", "starting_structure": "a calculated one from the Alexandria database"}, "ground_state": {"method": "r²SCAN", "program": "dft", "energy_above_hull_meV_per_atom": 20, "magnetic_order": "ferromagnetic", "kind_of_order_is_decided_in_this_method": false}, "notes_on_the_results": {"notes": ["The anisotropy is not settled, since spin–orbit coupling cants the spins or mixes the levels too strongly for second variation to hold. Second variation gives K = −0.143 MJ/m³, which isn't given as a value. Spin–orbit coupling is added to the collinear state by second variation. In r²SCAN the spin moments within atomic spheres are Pd1 0.35, Pd2 0.16, Pt 0.30 μB. The net spin moment gives μ₀M = 0.15 T. The magnetic atoms are taken to be those of Pd1 and Pt. The finest k-mesh has 10,800 points, with 62 empty bands and a smearing of 0.1 eV.", "The remaining notes are on the crystal's structure and ground state.", "The magnetic order is undecided, since the lowest states are too close to rank with confidence. DFT often gives a metal weak moments that the real one lacks, so this one's may not be real.", "Spin–orbit coupling takes the ground state's largest spin moment from 0.42 to 0.13 μB."]}, "run_times": {"this_calculation": ["r²SCAN single point with force-theorem magnetic anisotropy (6 atoms, 400 k-points, spin-polarised): 56 s on 4 vCPUs (AMD EPYC).", "r²SCAN single point with force-theorem magnetic anisotropy, 2 runs (6 atoms, 400 k-points, spin-polarised): 43 s (3,200-point k-mesh for the non-self-consistent bands) and 1.9 min (10,800-point k-mesh for the non-self-consistent bands) on 16 vCPUs (AMD EPYC).", "pymatgen, Ewald sums of magnetic dipoles: 1 s on 4 vCPUs (AMD EPYC).", "Together these used 46 vCPU-minutes."]}}